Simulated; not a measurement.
{"title": "On chlorinated monoclinic HfO₂(-111), with 9.2 Cl per nm², one Hf atom takes 4 OiPr in exchange for the surface's halide", "sort": "ligand exchange", "process": "A model of a step in thermal atomic layer etching. Materials and reagents are varied systematically, so this pair needn't be a known or workable etch.", "surface": "chlorinated monoclinic HfO₂(-111), with 9.2 Cl per nm². The reacting atom is one of the top Hf atoms, chosen for its bonds to Cl. As prepared it has 4 O and 3 Cl as neighbours, of which no Cl is terminal. But the starting surface here is a rebuilt form that a search found, 0.76 eV below the prepared one in r²SCAN+rVV10, in which the Hf atom has already come out onto the surface, 3.2 Å from its site, and has 5 Cl and 1 O as neighbours. Some O and Cl have also changed sites.", "notation": "Each energy is that of its equation's right side less the left, so it's negative where energy is released. What isn't in square brackets is a gas. OiPr is isopropoxide.", "series": [{"series": "On chlorinated monoclinic HfO₂(-111), with 9.2 Cl per nm², one Hf atom takes 4 of an anionic ligand in exchange for the surface's halide", "what_changes": "the ligand", "here": "OiPr"}, {"series": "On chlorinated monoclinic HfO₂(-111), with 9.2 Cl per nm², one Hf atom takes one OiPr after another", "what_changes": "their number", "here": 4}, {"series": "On chlorides, heavier halides and chlorinated surfaces, a metal atom takes as many OiPr as its valence", "what_changes": "the surface", "here": "chlorinated monoclinic HfO₂(-111), with 9.2 Cl per nm²"}], "method": {"slab": "The slab was cut from the bulk crystal, with 3 trilayers, of which the lowest is held. Some of the top layer's O were each exchanged for two Cl, at places that were sought with the learned potential PET-MAD and ranked in r²SCAN+rVV10. Its back has the same ending, which is held too. For this record DFT relaxed all but the 42 held atoms of the slab's 120 (Hf₃₆O₆₀Cl₂₄), in a periodic cell of 11.87 by 12.09 Å at 114° (1.31 nm²) that is 30 Å high.", "dft": "Plane-wave PAW DFT in our DFT code, with a cutoff of 570 eV (around which the plane waves fade out), the Γ point alone, Gaussian smearing of 0.02 eV and a dipole correction. Each gas is one molecule in a box, at the same cutoff. Structures were converged on r²SCAN+rVV10's own forces, to 0.03 eV/Å unless a doubt says otherwise, by our optimiser, in which a learned potential only chooses the next point. Each energy is then a single point with a search for lower electronic states, magnetic ones included. The values in HSE06-D3(BJ), rev-vdW-DF2, RPBE and ωB97M-V are such single points on r²SCAN+rVV10's structures, and not those methods' own minima or saddles. RPBE has no dispersion term, so can put a state that dispersion binds, as it does a large adsorbed molecule, far too high.", "search": "Each changed surface was searched with the potential PET-MAD-S 1.6, learned from r²SCAN without spin, with D3(BJ) added, in 288 to 816 relaxations from random starts, short hot dynamics, ligands placed anew and hops of anions. Only forms in which every ligand is whole and bonded to the reacting atom, and no other metal atom has moved by over 1.6 Å, were counted. Those counts include a deeper search, from new starts and with more moves of anions, for the starting surface, the surface with 3 OiPr on its Hf atom and 3 Cl fewer, the surface with 4 OiPr on its Hf atom and 4 Cl fewer and the surface without its Hf atom and 4 Cl. The prepared surface stays the start unless DFT puts another form over 0.1 eV lower. The vacancy was also searched without the limit on moves, which gained 0.1 eV at most. More starts were then made from these states' forms and their relatives' (with other ligands, or more or fewer, on this slab or a like one), and most were first relaxed and ranked with a second learned potential. Such a start led DFT to the given form of [the starting surface], [the surface with 3 OiPr on its Hf atom and 3 Cl fewer] and [the surface with 4 OiPr on its Hf atom and 4 Cl fewer]. This record's counts and times leave out that ranking, and the starts that weren't kept. Molecules' shapes and spins were searched with the learned potential OrbMol-v2. DFT relaxed the lowest one or few of each, and its own lowest is given. A lower form may exist."}, "known_errors": ["This sort missed our check against the temperatures at which chlorosilanes and TiCl₄ begin to etch fluoride powders, which tests only an order. Over 17 cases, the energy of an atom's whole removal from one flat face in r²SCAN+rVV10 put 28 of 38 like pairs (74%) in the measured order, where the mark was 75% and chance gives 50%. Those cases rest on seven slabs, and no other ligand or sort of surface was tested.", "A search with twice the effort and another seed led DFT to a form of one of the changed surfaces over 0.1 eV lower in 11 of 46 repeated cases (by up to 1.33 eV). Those repeats were made without any deeper search. On halides, slabs with 1.5 to 2.1 times the atoms changed 12 cases' energies by 0.076 eV on average (2.1% of their mean size), and by at most 0.22. VASP, on the same structures and where it found the same total moments, changed 26 cases' energies by 0.035 eV on average (1.3% of their mean size), and by at most 0.18. A finer k-mesh changed 24 cases' energies by 0.007 eV on average (0.2% of their mean size), and by at most 0.08.", "With two or more ligands on the atom, one search alone can miss a far lower form. ", "Molecules and crystals passed our check of the changes between like cases, against measured or tabulated enthalpies, which include the vibrations that these energies lack. r²SCAN+rVV10's mean errors, with their shares of the enthalpies' mean size, were 0.17 eV (5%) for 19 sublimations of halides, 0.10 eV (9%) for 13 gaseous dimers and adducts, 0.31 eV (33%) for 9 gas reactions that each exchange two to four F for Cl (half of it from InF₃ alone) and 0.33 eV (35%) for 4 reactions that form gaseous acetylacetonates. In the first two groups its values mostly lie above the enthalpies. On r²SCAN+rVV10's structures the four shares were 4, 8, 50 and 52% in HSE06-D3(BJ); 11, 10, 39 and 46% in rev-vdW-DF2; 43, 42, 41 and 53% in RPBE; 4, 5, 35 and 24% in ωB97M-V.", "Energies are electronic ones, extrapolated to no smearing, with no zero-point, thermal or entropy terms and no spin–orbit coupling. They hold for this slab and coverage, and the slab's size wasn't varied for this case.", "These are differences between minima. No barrier was calculated, nor any decomposition of the ligands, and each gas is the one written molecule, though some would condense or form larger ones."], "doubts": ["Its Cl are crowded, as close as about 3 Å, so taking one off also releases strain."], "values": [{"quantity": "energy to take up the last ligand from its acid", "definition": "[the surface with 3 OiPr on its Hf atom and 3 Cl fewer] + iPrOH → [the surface with 4 OiPr on its Hf atom and 4 Cl fewer] + HCl", "eV": {"r²SCAN+rVV10": 0.57, "HSE06-D3(BJ)": 0.7, "rev-vdW-DF2": 0.59, "RPBE": 1.43, "ωB97M-V": 0.54}, "agreement": "The 4 methods with dispersion agree on the sign, and span 0.16 eV, or 28% of r²SCAN+rVV10's value. RPBE, without dispersion, has the same sign as r²SCAN+rVV10."}, {"quantity": "energy for the atom to leave with its ligands", "definition": "[the surface with 4 OiPr on its Hf atom and 4 Cl fewer] → [the surface without its Hf atom and 4 Cl] + Hf(OiPr)₄", "eV": {"r²SCAN+rVV10": 3.12, "HSE06-D3(BJ)": 3.14, "rev-vdW-DF2": 2.49, "ωB97M-V": 3.43}}, {"quantity": "energy for the atom to leave as its plain halide", "definition": "[the starting surface] → [the surface without its Hf atom and 4 Cl] + HfCl₄", "eV": {"r²SCAN+rVV10": 2.27, "HSE06-D3(BJ)": 2.53, "rev-vdW-DF2": 1.85, "RPBE": 0.02, "ωB97M-V": 2.51}, "agreement": "The 4 methods with dispersion agree on the sign, and span 0.68 eV, or 30% of r²SCAN+rVV10's value."}, {"quantity": "energy of the whole removal from this site", "definition": "[the starting surface] + 4 iPrOH → [the surface without its Hf atom and 4 Cl] + Hf(OiPr)₄ + 4 HCl", "eV": {"r²SCAN+rVV10": 3.28, "HSE06-D3(BJ)": 3.57, "rev-vdW-DF2": 2.68, "RPBE": 1.34, "ωB97M-V": 3.4}, "agreement": "The 4 methods with dispersion agree on the sign, and span 0.89 eV, or 27% of r²SCAN+rVV10's value. RPBE, without dispersion, has the same sign as r²SCAN+rVV10."}], "notes": ["With 4 OiPr, 1 of the surface's own O has changed site. That state's energy includes this, on which the methods can differ much.", "With 4 OiPr, the Hf atom has moved 4.6 Å from its place in the rebuilt surface.", "Around the vacancy, 1 of the surface's own O has changed site. That state's energy includes this, on which the methods can differ much."], "states": {"about": "All of these are r²SCAN+rVV10's, unless a key names another method. An atom's number is its place in the cell, and a bonded neighbour is any atom within about 1.3 times the sum of the covalent radii. A slab's gap and edges are those of the whole thin slab at its k-points, surface states and underside included, so they aren't the material's own. Where a molecule has no bound empty level, its LUMO is a state of its box. The dipole is the whole cell's, and is positive where its positive end is on top. Numbers differ from state to state. Positions are those of the reacting atom, its ligands and their bonded neighbours, or of the atoms around a vacancy, with the vacuum along +z.", "each": [{"state": "the starting surface", "formula": "Hf₃₆O₆₀Cl₂₄", "other_starts_relaxed_by_dft_lie_higher_by_eV": [0.72, 0.72, 0.75, 0.76], "bonded_neighbours_Å": {"Hf107": "O104 2.06, Cl109 2.29, Cl110 2.34, Cl120 2.50, Cl114 2.52, Cl116 2.86"}, "bonds_that_tie_it_to_the_surface_Å": {"Hf107": [2.06, 2.5, 2.52, 2.86]}, "bader_charges_e": {"Hf107": 2.5}, "gap_eV": {"r²SCAN+rVV10": 3.55, "HSE06-D3(BJ)": 4.51}, "band_edges_from_the_vacuum_eV": {"r²SCAN+rVV10": {"highest_filled": -7.9, "lowest_empty": -4.36}, "HSE06-D3(BJ)": {"highest_filled": -8.5, "lowest_empty": -4.0}}, "dipole_e_Å": -0.1, "positions_Å": "O104 6.71 9.08 15.71; Hf107 6.29 8.54 17.65; Cl109 7.94 8.76 19.23; Cl110 4.61 7.65 19.00; Cl114 7.03 6.25 16.92; Cl116 3.93 8.69 16.04; Cl120 5.54 10.93 17.63"}, {"state": "the surface with 3 OiPr on its Hf atom and 3 Cl fewer", "formula": "Hf₃₆C₉H₂₁O₆₃Cl₂₁", "other_starts_relaxed_by_dft_lie_higher_by_eV": [0.66, 0.67, 0.73, 2.71, 2.92, 2.92, 3.33], "bonded_neighbours_Å": {"Hf107": "O118 1.87, O140 1.91, O104 2.11, O129 2.14, Cl112 2.62, Cl114 2.85"}, "bonds_that_tie_it_to_the_surface_Å": {"Hf107": [2.11, 2.62, 2.85]}, "ligands'_bonds_to_metal_atoms_Å": ["OiPr: O118–Hf107 1.87", "OiPr: O129–Hf101 2.19, O129–Hf107 2.14", "OiPr: O140–Hf107 1.91"], "rise_from_its_starting_place_Å": -0.02, "bader_charges_e": {"Hf107": 2.63, "O118": -1.21, "O129": -1.24, "O140": -1.22, "sum over the ligands": -1.84}, "gap_eV": {"r²SCAN+rVV10": 3.26, "HSE06-D3(BJ)": 4.35}, "dipole_e_Å": 0.72}, {"state": "the surface with 4 OiPr on its Hf atom and 4 Cl fewer", "formula": "Hf₃₆C₁₂H₂₈O₆₄Cl₂₀", "other_starts_relaxed_by_dft_lie_higher_by_eV": [0.8, 0.81, 0.81, 2.06, 2.27, 2.28, 2.31], "bonded_neighbours_Å": {"Hf107": "O139 1.92, O150 1.92, O128 2.09, O117 2.12, O105 2.33, Cl113 2.75"}, "bonds_that_tie_it_to_the_surface_Å": {"Hf107": [2.33, 2.75]}, "ligands'_bonds_to_metal_atoms_Å": ["OiPr: O117–Hf107 2.12, O117–Hf108 2.19", "OiPr: O128–Hf102 2.18, O128–Hf107 2.09", "OiPr: O139–Hf107 1.92", "OiPr: O150–Hf107 1.92"], "rise_from_its_starting_place_Å": 0.35, "bader_charges_e": {"Hf107": 2.65, "O117": -1.24, "O128": -1.24, "O139": -1.22, "O150": -1.22, "sum over the ligands": -2.56}, "gap_eV": {"r²SCAN+rVV10": 3.6, "HSE06-D3(BJ)": 4.6}, "band_edges_from_the_vacuum_eV": {"r²SCAN+rVV10": {"highest_filled": -6.25, "lowest_empty": -2.66}, "HSE06-D3(BJ)": {"highest_filled": -6.9, "lowest_empty": -2.3}}, "dipole_e_Å": 1.14, "positions_Å": "Hf102 10.81 6.92 15.04; O105 9.57 5.26 15.66; Hf107 9.58 5.31 18.00; Hf108 10.53 3.42 15.26; Cl113 7.11 5.79 16.89; O117 9.63 3.32 17.25; C118 9.30 2.17 18.10; C119 10.48 1.30 18.47; C120 8.56 2.64 19.34; H121 8.60 1.57 17.51; H122 11.25 1.86 19.00; H123 10.95 0.83 17.61; H124 10.12 0.50 19.13; H125 9.22 3.18 20.02; H126 8.17 1.77 19.87; H127 7.71 3.27 19.08; O128 10.56 6.97 17.21; C129 11.18 8.00 18.05; C130 12.59 7.58 18.43; C131 10.32 8.32 19.25; H132 11.22 8.88 17.42; H133 12.56 6.67 19.02; H134 13.21 7.41 17.55; H135 13.05 8.37 19.02; H136 9.30 8.55 18.94; H137 10.72 9.20 19.74; H138 10.29 7.50 19.97; O139 8.48 5.77 19.50; C140 7.20 5.93 20.09; C141 6.79 7.39 20.05; C142 7.23 5.38 21.51; H143 6.48 5.35 19.50; H144 6.79 7.77 19.03; H145 7.48 7.99 20.65; H146 5.79 7.51 20.46; H147 7.90 5.97 22.13; H148 7.56 4.34 21.52; H149 6.23 5.42 21.95; O150 11.10 4.84 19.07; C151 11.74 4.37 20.24; C152 11.49 5.33 21.40; C153 13.22 4.13 19.99; H154 11.28 3.40 20.51; H155 11.99 6.28 21.22; H156 10.42 5.51 21.51; H157 11.87 4.90 22.33; H158 13.73 5.06 19.75; H159 13.69 3.71 20.89; H160 13.37 3.43 19.17"}, {"state": "iPrOH", "formula": "C₃H₈O", "bonded_neighbours_Å": {"H1": "O2 0.96"}, "bader_charges_e": {"H1": 0.55, "O2": -1.11}}, {"state": "HCl", "formula": "HCl", "bonded_neighbours_Å": {"H1": "Cl2 1.28"}, "bader_charges_e": {"H1": 0.29, "Cl2": -0.29}}, {"state": "the surface without its Hf atom and 4 Cl", "formula": "Hf₃₅O₆₀Cl₂₀", "other_starts_relaxed_by_dft_lie_higher_by_eV": [0.0, 0.34, 0.34, 0.5], "bonded_neighbours_Å": {"Cl115": "Hf94 2.48, Hf101 2.60", "O104": "Hf88 1.93, Hf101 1.98", "Hf101": "O104 1.98, O98 1.98, O77 2.00, O93 2.15, O87 2.29, Cl115 2.60", "Hf94": "O99 2.06, O85 2.11, O82 2.12, O93 2.16, O73 2.22, Cl115 2.48, Cl111 2.68", "Cl108": "Hf59 2.53, Hf89 2.55", "Cl109": "Hf95 2.54, Hf100 2.62", "Hf89": "O105 2.04, O80 2.05, O85 2.20, O83 2.25, O71 2.34, Cl114 2.38, Cl108 2.55", "Hf88": "O104 1.93, O84 2.08, O92 2.14, O79 2.20, O72 2.24, O87 2.26, Cl113 2.69"}, "gap_eV": {"r²SCAN+rVV10": 3.48, "HSE06-D3(BJ)": 4.45}, "dipole_e_Å": 0.34, "positions_Å": "Hf88 2.24 9.04 14.48; Hf89 7.80 5.41 14.71; Hf94 8.46 9.37 14.71; Hf101 5.12 10.62 14.81; O104 3.85 9.27 15.52; Cl108 5.81 6.82 13.96; Cl109 3.71 5.14 16.27; Cl115 6.57 9.03 16.29"}, {"state": "Hf(OiPr)₄", "formula": "HfC₁₂H₂₈O₄", "bonded_neighbours_Å": {"Hf1": "O24 1.92, O35 1.92, O2 1.92, O13 1.92"}, "bader_charges_e": {"Hf1": 2.64, "O2": -1.27, "O13": -1.27, "O24": -1.27, "O35": -1.27}, "homo_lumo_gap_eV": {"r²SCAN+rVV10": 5.92, "HSE06-D3(BJ)": 6.41}, "positions_Å": "Hf1 8.76 10.14 10.84; O2 7.94 9.06 9.48; C3 7.76 8.23 8.36; C4 7.77 9.07 7.09; C5 8.84 7.16 8.33; H6 6.78 7.74 8.46; H7 7.56 8.46 6.21; H8 8.74 9.55 6.97; H9 7.01 9.86 7.16; H10 9.83 7.62 8.25; H11 8.71 6.49 7.48; H12 8.81 6.57 9.25; O13 7.82 9.91 12.50; C14 7.26 10.14 13.77; C15 8.20 9.61 14.84; C16 6.98 11.63 13.94; H17 6.31 9.59 13.83; H18 7.77 9.74 15.83; H19 9.15 10.15 14.80; H20 8.40 8.55 14.68; H21 7.92 12.19 13.88; H22 6.52 11.83 14.91; H23 6.32 11.98 13.15; O24 10.59 9.62 11.04; C25 11.93 9.46 11.45; C26 12.01 9.46 12.97; C27 12.78 10.56 10.84; H28 12.28 8.49 11.08; H29 11.37 8.68 13.38; H30 11.67 10.42 13.36; H31 13.03 9.28 13.31; H32 12.45 11.53 11.20; H33 12.69 10.55 9.75; H34 13.83 10.43 11.10; O35 8.71 11.99 10.33; C36 8.82 13.22 9.67; C37 10.27 13.68 9.69; C38 8.29 13.09 8.25; H39 8.20 13.95 10.21; H40 10.90 12.97 9.16; H41 10.37 14.66 9.22; H42 10.62 13.76 10.72; H43 7.26 12.73 8.26; H44 8.32 14.04 7.72; H45 8.89 12.36 7.69"}, {"state": "HfCl₄", "formula": "HfCl₄", "bonded_neighbours_Å": {"Hf1": "Cl5 2.30, Cl4 2.30, Cl2 2.30, Cl3 2.30"}, "bader_charges_e": {"Hf1": 2.39, "Cl5": -0.6}}]}, "run_times": ["r²SCAN+rVV10 relaxation in our DFT code, with the learned potential PET-MAD choosing the steps, 33 runs (115 to 160 atoms): 49 to 586 s each on 16 vCPUs (AMD EPYC, AMD EPYC 9755, Intel Xeon).", "r²SCAN+rVV10 single point in our DFT code, with a search for lower electronic states, 33 runs (115 to 160 atoms): 109 to 843 s each on 16 vCPUs (AMD EPYC, AMD EPYC 9755, Intel Xeon, Intel Xeon 6975P-C, Intel Xeon Platinum 8488C).", "search for low forms with the learned potential PET-MAD and D3(BJ), 10 runs (115 to 160 atoms): 2,183 to 9,276 s each on 16 vCPUs (AMD EPYC, Intel Xeon).", "search for low forms with the learned potential PET-MAD and D3(BJ), 3 runs (115 to 120 atoms): 1,703 to 2,134 s each on 32 vCPUs (AMD EPYC, Intel Xeon).", "rev-vdW-DF2 single point in our DFT code, with a search for lower electronic states, 5 runs (115 to 160 atoms): 59 to 224 s each on 16 vCPUs (AMD EPYC, AMD EPYC 9755).", "RPBE single point in our DFT code, with a search for lower electronic states, 5 runs (115 to 160 atoms): 42 to 157 s each on 16 vCPUs (AMD EPYC, AMD EPYC 9755).", "HSE06-D3(BJ) single point in our DFT code, with a search for lower electronic states, 3 runs (120 to 160 atoms): 22 to 26 s each on one H100.", "ωB97M-V single point in our DFT code, with a search for lower electronic states, 3 runs (120 to 160 atoms): 70 to 90 s each on one H100.", "search for a molecule's low forms with the learned potential OrbMol-v2, 4 runs (2 to 45 atoms): 9 to 216 s each on 8 vCPUs (AMD EPYC, Intel Xeon).", "r²SCAN+rVV10 relaxation of a molecule in our DFT code, with the learned potential OrbMol-v2 choosing the steps, 4 runs (2 to 45 atoms): 13 to 154 s each on 16 vCPUs (AMD EPYC, Intel Xeon).", "r²SCAN+rVV10 single point of a molecule in our DFT code, with a search for lower electronic states, 3 runs (2 to 12 atoms): 37 to 41 s each on 8 vCPUs (AMD EPYC).", "rev-vdW-DF2 single point of a molecule in our DFT code, with a search for lower electronic states, 3 runs (2 to 12 atoms): 21 to 24 s each on 8 vCPUs (AMD EPYC).", "RPBE single point of a molecule in our DFT code, with a search for lower electronic states, 3 runs (2 to 12 atoms): 9 to 14 s each on 8 vCPUs (AMD EPYC).", "HSE06-D3(BJ) single point of a molecule in our DFT code, with a search for lower electronic states, 2 runs (2 to 12 atoms): 17 to 32 s each on 8 vCPUs (AMD EPYC).", "a run of our DFT code that needed more memory (12 atoms): 41 s on 8 vCPUs (AMD EPYC).", "ωB97M-V single point of a molecule in our DFT code, with a search for lower electronic states, 2 runs (5 to 12 atoms): 16 s each on one H200.", "ωB97M-V single point of a molecule in our DFT code, with a search for lower electronic states (2 atoms): 60 s on 8 vCPUs (AMD EPYC).", "HSE06-D3(BJ) single point in our DFT code, with a search for lower electronic states (115 atoms): 23 s on one H200.", "ωB97M-V single point in our DFT code, with a search for lower electronic states (115 atoms): 60 s on one H200.", "r²SCAN+rVV10 single point of a molecule in our DFT code, with a search for lower electronic states (45 atoms): 106 s on 16 vCPUs (AMD EPYC).", "rev-vdW-DF2 single point of a molecule in our DFT code, with a search for lower electronic states (45 atoms): 51 s on 16 vCPUs (AMD EPYC).", "RPBE single point of a molecule in our DFT code, with a search for lower electronic states (45 atoms): 31 s on 16 vCPUs (AMD EPYC).", "HSE06-D3(BJ) single point of a molecule in our DFT code, with a search for lower electronic states (45 atoms): 168 s on 16 vCPUs (AMD EPYC).", "a run of our DFT code that needed more memory (45 atoms): 273 s on 16 vCPUs (Intel Xeon).", "ωB97M-V single point of a molecule in our DFT code, with a search for lower electronic states (45 atoms): 48 s on one H100.", "HSE06-D3(BJ) single point of a molecule in our DFT code, with a search for lower electronic states (5 atoms): 12 s on one H100.", "HSE06-D3(BJ) single point in our DFT code, with a search for lower electronic states (115 atoms): 547 s on 16 vCPUs (AMD EPYC).", "ωB97M-V single point in our DFT code, with a search for lower electronic states (115 atoms): 2,744 s on 16 vCPUs (AMD EPYC)."]}